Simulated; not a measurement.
{"film": "organosilicate glass (SiCOH) with one methyl group to three Si", "guest": "Rb", "method": "Plane-wave PAW DFT in our DFT code, at Γ, in fixed periodic cells with one added atom of the guest. Many starts were proposed by a learned potential, and r²SCAN found every structure here, with a cutoff of 330 eV, coarse grids and a held total spin. Energies are single points at those structures, with a free spin and the program's search for lower electronic states, in r²SCAN, r²SCAN+rVV10 and PBEsol at 570 eV, and in HSE06 and DD-PBE0 at 510 eV. (The cutoffs are smooth, and the program's warnings quote their upper ends, 10% higher.) Another method may prefer another site, spin or path than r²SCAN's. DD-PBE0 is PBE0 with 1/ε∞ of exact exchange, here 0.48. A full shell with a wide gap was tested for a magnetic state only in r²SCAN. There is no spin–orbit coupling, and no thermal or zero-point term. A cell's highest filled and lowest empty Kohn–Sham levels are given where they lie at the guest, shifted for its images, which can put them outside the gap.", "cells": "The film is modelled by 5 periodic cells, with no surface, which were chosen from 12 for a low energy and a wide gap. Each was built from chosen groups, with no dangling bond, by Wooten, Winer and Weaire's bond switching on our own rough springs, at a chosen 1.72 g/cm³, so its chemistry is assumed, and a deposited film has more defects. The learned potential PET-MAD-S 1.6 then relaxed each, with or without a brief anneal, and kept whichever of 60 or more local disturbances lowered it, and r²SCAN+rVV10 relaxed it to zero stress. This record uses 3 of them.", "check_against_measurements": "We found no measured energy of solution or charge level to check these against. Ten ions' bonds in silica, two silicate glasses and As₂Se₃ were a mean of 3.7% from those in X-ray absorption, and mostly too long, which missed our mark of 3%. The measured ions have compensating charges nearby, which these lack, and six are in a glass of another composition.", "known_errors": "Cells scatter by a median 0.14 eV, and in 10 trials another seed's first search moved the stablest energy by a mean of 0.15 eV (each about 6% of a typical one), and at worst by 0.65 eV. In cells four times as large, 9 energies at charge +1 moved by a mean of 0.02 eV (about 1%), 16 at +2 by 0.10 eV (2%), and 10 at higher charges by 0.25 eV (5%), and at worst by 0.53 eV. About a tenth of charged sites have a potential that is centred away from the guest, and can be further off. VASP's r²SCAN, at the same structures, differed from 21 energies of solution by a mean of 0.04 eV (1.5%). A search twice as hard found a site over 0.1 eV lower for 16 of 81 charges, and ended that much higher for 3. Real films have rarer and deeper sites, and other defects, than a few small cells do, and their density may differ.", "film_alone": {"atoms_in_a_cell": {"Si": 30, "C": 10, "O": 55, "H": 30}, "density_g_per_cm3": 1.79, "r²SCAN_permittivity_at_Γ_as_a_median_of_three_cells": {"static": 3.27, "optical": 2.07}, "gap_at_Γ_eV": {"r²SCAN": 6.36, "r²SCAN+rVV10": 6.22, "PBEsol": 5.68, "HSE06": 7.25, "DD-PBE0": 10.12}}, "definitions": "An energy of solution is that of moving one atom from its own crystal (bcc Rb, relaxed in each semilocal method on a dense mesh), or from the vacuum, to the lowest site found in a cell. Any electrons go to or from the middle of that method's gap. A real contact sets another Fermi level, and each eV higher adds the charge × 1 eV, so a negative energy needn't mean that the metal dissolves. A charge is the whole cell's, and needn't be the guest's oxidation state. Its images are corrected by Kumagai and Oba's scheme. Charges from 0 to +1 were tried. A learned potential relaxed over 100 starts in a cell, in its voids and its bonds, and at each charge r²SCAN relaxed the lowest few and some others. The guest replaces no atom, so a slow reaction with the film could end lower. A charge has values only if r²SCAN leaves no loose electron, hole or spin in the film in at least half of the cells, though the film's own bonds may take up or give a pair of electrons. A level under 0 or over the gap lies in a band. Two of the film's atoms count as bonded up to 0.33 Å over their covalent radii's sum, unless both are Si, Ge, B or P and they share two or more N, O or C neighbours. A bond is listed as broken or made only if their distance also changes by over 0.5 Å, and a metal's contacts with metals, Si or Ge aren't listed.", "stablest_charge_at_mid-gap": {"r²SCAN": "+1", "r²SCAN+rVV10": "+1", "PBEsol": "+1", "HSE06": "+1", "DD-PBE0": "+1"}, "its_mean_energy_of_solution_eV": {"from_its_crystal": {"r²SCAN": -2.02, "r²SCAN+rVV10": -2.24, "PBEsol": -1.79}, "from_the_free_atom": {"r²SCAN": -2.76, "r²SCAN+rVV10": -3.07, "PBEsol": -2.62, "HSE06": -2.78, "DD-PBE0": -3.19}}, "references'_moments_μB": {"the_free_atom": 1.0}, "methods_agree_on": {"the_sign_from_its_crystal": true, "the_sign_from_the_free_atom": true}, "by_charge": {"+1": {"mean_from_its_crystal_eV": {"r²SCAN": -2.02, "r²SCAN+rVV10": -2.24, "PBEsol": -1.79}, "mean_from_the_free_atom_eV": {"r²SCAN": -2.76, "r²SCAN+rVV10": -3.07, "PBEsol": -2.62, "HSE06": -2.78, "DD-PBE0": -3.19}, "r²SCAN_lowest_sites": {"cell 1": {"from_its_crystal_eV": -2.1, "charge_correction_in_that_eV": 0.56, "film's_bonds_changed": "none", "neighbours_Å": "O 2.88, O 2.97, O 3.00, O 3.05", "guest's_Bader_charge_e": 0.93, "cell's_moment_μB": 0, "atoms_within_3.6_Å_of_the_guest_xyz": "O 2.18 -0.43 -1.83; O -1.50 -2.49 0.62; O 0.97 2.81 0.39; O 0.51 -2.06 2.19; H -2.77 -0.47 -1.35; H -1.69 -1.60 -2.21; H -1.36 2.00 2.34; C -2.65 -1.49 -1.71; O 2.05 2.12 -1.87"}, "cell 2": {"from_its_crystal_eV": -2.0, "charge_correction_in_that_eV": 0.52, "film's_bonds_changed": "none", "neighbours_Å": "O 2.94, O 2.94, O 2.95, H 2.98, O 3.00, H 3.08, O 3.10, O 3.34, O 3.38", "guest's_Bader_charge_e": 0.91, "cell's_moment_μB": 0, "atoms_within_3.6_Å_of_the_guest_xyz": "O -0.76 -0.67 -2.76; O 2.25 -0.64 1.79; O -2.00 -1.86 1.10; H -0.84 2.86 0.09; O 1.17 -2.70 0.58; H -2.58 1.26 -1.11; O 1.54 1.84 1.95; O 1.81 -0.60 -2.74; O 3.18 1.14 0.10; H -1.44 2.52 1.73; Si 2.81 0.89 1.66; C -0.82 3.19 1.13; O -2.65 -1.77 -1.43; Si 2.54 -2.16 1.26"}, "cell 3": {"from_its_crystal_eV": -1.95, "charge_correction_in_that_eV": 0.56, "film's_bonds_changed": "none", "neighbours_Å": "O 2.94, O 3.05, O 3.18, O 3.20, O 3.21, O 3.25, O 3.28", "guest's_Bader_charge_e": 0.93, "cell's_moment_μB": 0, "atoms_within_3.6_Å_of_the_guest_xyz": "O -0.91 1.16 2.55; O 1.59 0.64 2.53; H 2.39 -1.91 0.81; O 0.96 1.93 -2.33; O -0.25 3.18 -0.30; O -2.96 0.52 1.13; H 1.08 -2.38 1.92; O 1.85 -0.48 -2.63; O 2.94 1.17 -0.83; Si 2.33 1.04 -2.34; C 2.13 -2.08 1.86"}}}}, "charges_with_no_value": {"0": "In r²SCAN an electron lies in the film, away from the guest, in most or all of the cells."}, "run_times": ["the guest's starting places, by geometry alone, 3 runs: 12 to 15 s each on 4 vCPUs (AMD EPYC 9755).", "relaxations with a learned potential, and not DFT, 12 runs (126 atoms): 4 to 40 s each on one shared H100.", "relaxations at each charge, in r²SCAN at the searches' cutoff, in our DFT code, 3 runs (126 atoms): 30 to 35 s each on one H100.", "single points in r²SCAN, then r²SCAN+rVV10, then PBEsol, with the search for lower states, in our DFT code, 6 runs (125 to 126 atoms): 50 to 205 s each on 8 vCPUs (AMD EPYC, AMD EPYC 9755, Intel Xeon).", "single points in HSE06, then DD-PBE0, with the search for lower states, in our DFT code, 3 runs (125 atoms): 14 to 23 s each on one H200.", "single points in HSE06, then DD-PBE0, with the search for lower states, in our DFT code, 3 runs (126 atoms): 15 to 23 s each on one H100.", "relaxations of the film with the guest taken out, in r²SCAN at the searches' cutoff, in our DFT code, 3 runs (125 atoms): 54 to 70 s each on 4 vCPUs (AMD EPYC 9755).", "the free atom in r²SCAN, in our DFT code (1 atoms): 24 s on 8 vCPUs (AMD EPYC).", "the free atom in r²SCAN+rVV10, in our DFT code (1 atoms): 31 s on 8 vCPUs (AMD EPYC).", "the free atom in PBEsol, in our DFT code (1 atoms): 10 s on 8 vCPUs (AMD EPYC).", "the free atom in HSE06, in our DFT code (1 atoms): 27 s on 8 vCPUs (AMD EPYC).", "the free atom in DD-PBE0, in our DFT code (1 atoms): 239 s on 8 vCPUs (Intel Xeon).", "the guest's own crystal, relaxed in r²SCAN, in our DFT code (1 atoms): 12 s on 8 vCPUs (AMD EPYC).", "the guest's own crystal, relaxed in r²SCAN+rVV10, in our DFT code (1 atoms): 15 s on 8 vCPUs (AMD EPYC).", "the guest's own crystal, relaxed in PBEsol, in our DFT code (1 atoms): 9 s on 8 vCPUs (AMD EPYC)."]}